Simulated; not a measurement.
{"formula": "Bi2SbSe4", "space_group": "C2/m", "property": "Bader charges", "method": {"name": "r²SCAN+rVV10, with Bader's analysis of the density", "program": "our DFT code", "known_error": "In our tests on over 100 crystals, our DFT code's and VASP's mean charges of an element differed by 0.01 e in the median, and by about 0.3 e at most, in perchlorates, where our DFT code's match a calculation with all the electrons."}, "notes": ["Sites are numbered by element in the order of the structure's list, and are given only where an element's atoms differ by 0.05 e or more.", "A Bader charge is not an oxidation state: in a salt it's usually smaller, and in an alloy it also counts how the atoms share the space.", "Our own script averages the atoms' charges, and gives any maximum of the density on a bond between two like atoms of a non-metal or metalloid to those atoms.", "Electrons between the atoms, as in an electride, count as an atom's unless the density has a maximum there.", "The values leave out spin–orbit coupling."], "structure": {"cell": {"a": 15.426, "b": 4.018, "c": 7.391, "beta": 113.3}, "sites": [["Bi", "4i", 0.2676, 0, 0.2806], ["Sb", "2a", 0, 0, 0], ["Se", "4i", 0.1246, 0, 0.4493], ["Se", "4i", 0.3749, 0, 0.0246]], "relaxed_in": "r²SCAN+rVV10", "starting_structure": "a calculated one from the Alexandria database"}, "values": {"mean_charges_e": {"Bi": 1.03, "Sb": 0.84, "Se": -0.73}, "charges_of_unlike_sites_e": {"Se1": -0.67, "Se2": -0.78}, "mean_basin_volumes_Å3": {"Bi": 25.1, "Sb": 25.0, "Se": 33.6}}, "ground_state": {"method": "r²SCAN+rVV10", "program": "our DFT code", "energy_above_hull_meV_per_atom": 129, "magnetic_order": "none"}, "notes_on_the_results": {"notes": ["The remaining notes are on the crystal's structure and ground state.", "Spin–orbit coupling takes the ground state's density of states at the Fermi level from 0.28 to 0.36 per eV per atom."]}, "run_times": {"this_property": ["Our DFT code, r²SCAN+rVV10 single point with Bader charges (7 atoms, 432 k-points): 21 s on 16 vCPUs (AMD EPYC)."]}}